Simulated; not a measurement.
{"formula": "Cr(SO4)F", "space_group": "P-1", "property": "band gap", "method": {"name": "HSE06, without phonons or spin–orbit coupling", "program": "dft", "known_error": "In our tests on 44 magnetic insulators of 3d metals, HSE06 missed the measured gap, mostly an edge of absorption, by 0.7 eV on average, and was usually too wide."}, "notes": ["Whether the gap is direct is judged in the zone of the magnetic cell, which is twice as large as the crystal's primitive cell and folds its bands.", "Excitations within a partly filled d shell can absorb light far below this gap.", "The remaining notes are on the crystal's structure and ground state.", "r²SCAN+U can choose the wrong magnetic order, or give one to a crystal that really has none."], "structure": {"cell": {"a": 5.146, "b": 5.081, "c": 7.279, "alpha": 67.93, "beta": 68.33, "gamma": 83.43}, "sites": [["Cr", "1a", 0, 0, 0], ["Cr", "1g", 0, 0.5, 0.5], ["S", "2i", 0.3577, 0.0674, 0.2627], ["O", "2i", 0.2383, 0.1972, 0.4252], ["O", "2i", 0.2131, 0.1684, 0.1079], ["O", "2i", 0.3445, 0.8452, 0.8451], ["O", "2i", 0.3344, 0.7544, 0.3667], ["F", "2i", 0.0598, 0.3523, 0.7643]], "relaxed_in": "r²SCAN+U (U = 1 eV on Cr)", "starting_structure": "a calculated one from the Open Quantum Materials Database"}, "values": {"band_gap_eV": 4.78, "gap_type": "indirect, but nearly direct", "least_direct_gap_eV": 4.81, "sizes_of_the_largest_moments_within_atomic_spheres_μB": {"Cr": 2.42}}, "ground_state": {"method": "r²SCAN+U", "program": "dft", "energy_above_hull_meV_per_atom": 0, "band_gap_eV": 3.22, "magnetic_order": "antiferromagnetic"}, "run_times": {"this_property": ["HSE06 single point with band energies (28 atoms, 24 k-points, bands at 4 k-points, spin-polarised): 65 s on 16 vCPUs (AMD EPYC)."]}}